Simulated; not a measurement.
{"formula": "Nd2Co2Al", "space_group": "Immm", "property": "magnetic ground state among collinear orders", "method": {"name": "r²SCAN", "program": "our DFT code", "known_error": "On metals of V to Ni other than oxides and halides in our tests, it told rightly whether a magnet has a net moment or is an antiferromagnet in 82 of 96, made strong magnets' net moments 14% too large on average, and gave moments to 13 of 22 that have no magnetic order. Its competing phases and elements may have used one too. Put on one zero, their energies agreed within 0.13 meV per atom in nine of ten, but about one magnetic run in fifty ended in another state."}, "notes": ["The moments are spins alone, and a site's is that within a sphere whose radius is about 0.4 of its atom's shortest bond.", "Moments that are too large can reverse the polarisation's sign, as they do in iron.", "Nd is calculated as trivalent, with its 4f electrons held in the core, so their moment and levels are left out. Its PAW file is pslibrary's, regenerated with an added f projector that was set by agreement with VASP.", "r²SCAN puts the magnetic metals Cr, Fe and Co too low in energy beside many of their compounds, so one that has been made can seem unstable, most of all where that element is among its competing phases.", "In our tests r²SCAN made most magnetic metals' net moments too large, a few by over half. A weak moment can be several times too large, and even a large one may not be real."], "caution": "Some of these results are doubtful; see the notes after them.", "structure": {"cell": {"a": 4.292, "b": 5.156, "c": 9.285}, "sites": [["Nd", "4i", 0, 0, 0.3069], ["Co", "4g", 0, 0.2666, 0], ["Al", "2b", 0, 0.5, 0.5]], "relaxed_in": "r²SCAN", "starting_structure": "a calculated one from the Materials Project"}, "values": {"magnetic_order_without_4f_moments": "ferromagnetic", "kind_of_order_is_decided_in_this_method": true, "net_moment_without_4f_moments_μB_per_formula_unit": 2.35, "magnetisation_without_4f_moments_T": 0.27, "site_moments_without_4f_moments_μB": {"Nd": -0.1, "Co": 1.51}, "spin_polarisation_at_fermi_level_percent_without_4f_moments": -9, "list_of_orders": [{"order": "parallel spins", "energy_meV_per_magnetic_atom": 0}, {"order": "spins opposed in none of the Co–Co pairs at 2.41 Å, none at 2.75 Å, none at 4.29 Å and all at 5.12 Å", "energy_meV_per_magnetic_atom": 28}, {"order": "spins opposed in none of the Co–Co pairs at 2.41 Å, all at 2.75 Å, all at 4.29 Å and half at 5.12 Å", "energy_meV_per_magnetic_atom": 41}, {"order": "spins opposed in none of the Co–Co pairs at 2.41 Å, none at 2.75 Å, all at 4.29 Å and half at 5.12 Å", "energy_meV_per_magnetic_atom": 42}, {"order": "spins opposed in all of the Co–Co pairs at 2.41 Å, none at 2.75 Å, all at 4.29 Å and half at 5.12 Å", "energy_meV_per_magnetic_atom": 155}]}, "ground_state": {"method": "r²SCAN", "program": "our DFT code", "energy_above_hull_meV_per_atom": 76}, "repeats": [{"of": "relaxation and ground state", "report": ["VASP relaxed Nd₂Co₂Al again in r²SCAN, from our DFT code's structure but with its own starting spins, with VASP's own PAW files and energies of the elements. Our DFT code's values are in brackets.", "It has space group Immm, with a = 4.288 Å (4.292 Å), b = 5.150 Å (5.156 Å), c = 9.288 Å (9.285 Å), and no atom shifted by more than 0.006 Å within the cell.", "Formation energy: −0.156 eV per atom (−0.155).", "Volume: 20.51 Å³ per atom (20.54).", "Gap: 0.00 eV (0.00).", "Net moment: 2.33 μB per formula unit (2.35).", "Largest site moment: 1.51 μB (1.51).", "Magnetism: ferromagnetic, with a net moment of 2.33 μB per formula unit (μ₀M = 0.265 T). The moments within atomic spheres, whose radii are about 0.4 of each atom's shortest bond and so grow with it, are Nd −0.10, Co 1.51 μB. Nd's 4f moment is left out, since its 4f electrons are held in the core.", "This is the lowest state found from 11 collinear starts. On the structure relaxed from parallel spins, rougher runs with fewer k-points give the states these energies in meV per Co, by the share of Co–Co pairs that are opposed: parallel, 0; none at 2.41 Å, none at 2.74 Å, none at 4.29 Å and all at 5.12 Å, +28; none at 2.41 Å, all at 2.74 Å, all at 4.29 Å and half at 5.12 Å, +44; none at 2.41 Å, none at 2.74 Å, all at 4.29 Å and half at 5.12 Å, +45; all at 2.41 Å, none at 2.74 Å, all at 4.29 Å and half at 5.12 Å, +153. With each relaxed and with the full k-points, the best other state lies 7.2 meV per Co higher. The list leaves out further states, from +63 up.", "VASP holds the 4f electrons of Nd in the core too. The f projector that our DFT code uses there was set by agreement with VASP, so this repeat isn't wholly independent."], "run_times": {"this_calculation": ["VASP, r²SCAN single point, 7 runs (light settings): from 2.0 min (5 atoms, 48 k-points, spin-polarised) to 23 min (10 atoms, 160 k-points, spin-polarised) on 4 vCPUs (AMD EPYC), summing to 60 min.", "VASP, r²SCAN single point, 9 runs (spin-polarised): from 5.4 min (5 atoms, 576 k-points) to 23 min (10 atoms, 288 k-points) on 16 vCPUs, summing to 83 min.", "The learned potential PET-OMat, finite-difference Hessian to precondition DFT's relaxation, 4 runs: from 9 s (5 atoms) to 10 s (10 atoms) on 4 vCPUs (Intel Xeon), summing to 38 s.", "VASP, r²SCAN relaxation, 4 runs (spin-polarised): from 7.5 min (5 atoms, 240 k-points, 5 steps) to 94 min (10 atoms, 98 k-points, 7 steps) on 16 vCPUs (AMD EPYC), summing to 2.7 h.", "VASP, r²SCAN single point with band energies (5 atoms, 576 k-points, bands at 181 k-points, spin-polarised): 6.3 min on 16 vCPUs (AMD EPYC).", "Together these used 71 vCPU-hours."]}}], "notes_on_the_results": {"notes": ["By their coarse meshes of k-points, the list's energies can be several meV off.", "The polarisation is averaged over about 0.1 eV, and is negative since it favours the minority spin.", "This is the lowest state found from 16 collinear starts. The list's distances and energies, per Co, are from rougher runs with fewer k-points, on the structure relaxed from parallel spins. With the two compared states relaxed and with the full k-points, the best other state lies 5.1 meV per Co higher. The best other state turns over less often than the simplest orders do, as with two layers up and two down. Against parallel spins, one of the simplest lies at +25 meV per Co with the full k-points, and any that had only a rougher run may lie lower. The list leaves out further states, from +56 up."]}}